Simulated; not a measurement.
{"step": "Si–H + H in a bond of the channel → bare Si + H₂, in a cell of charge +1", "site": "a dangling bond on Si, backed by two Si and one O", "place": "0.6 Å into the Si from interface 2, the lower (001) face of Si under HfSiO₄", "stack": "HfSiO₄ on Si(001)", "series": ["H that takes the H off one passivated site (at H120, a dangling bond on Si, backed by two Si and one O) in a stack of HfSiO₄ on Si(001), by that H", "the step X–H + H in a bond of the channel → bare X + H₂, in a cell of charge +1 (X is the site's own atom), at the dangling bonds in a stack of HfSiO₄ on Si(001)"], "model": "The clean cell has 234 atoms and is 10.9 × 10.9 Å in the plane. It repeats 17 Å of Si and 16 Å of amorphous HfSiO₄, with no vacuum. The cell is a periodic stack of 17 Å of Si(001), at its own r²SCAN lattice in the plane, and 16 Å of amorphous HfSiO₄, of about 5.5 g/cm³. The channel's two faces have 24 Si–O and 4 Si–H bonds, and 2 Si–Si between their own atoms. The film has just enough oxygen to close every shell. The learned potentials NEP89 and PET-MAD melted the film and cooled it over about 160 ps, with restraints that kept the faces' chosen bonds, the layers and a small dipole, and kept it from crystallising. It was chosen from several such quenches for a clean gap and a weak field in the channel, in r²SCAN. r²SCAN made and undid 24 defects in it, to let it settle, and relaxed its atoms and its period. A real interface has many local structures, and this is only one model.", "method": "Plane-wave PAW DFT in our DFT code, with waves that fade out about a cutoff of 510 eV and end at 561, the one k-point (¼, ¼, ¼) and 0.01 eV of Gaussian smearing. A model of springs sketched routes for this step, with its possible partners and the sides from which they meet. A learned potential followed those, and proposed 4 routes. The meta-GGA r²SCAN took a single point at each one's top, and relaxed the ends of each, with all atoms free in a fixed lattice. It ran a climbing-image nudged elastic band of five inner images on 3 of them, and the one with about the lowest top is given, with a preference for the named bonds and for low ends. The screened hybrid HSE06 then relaxed that route's ends and band again. The values in the double range-separated hybrid HISS are single points on HSE06's structures. A charge's periodic images are removed by this study's own solution of Komsa and Pasquarello's model for layered dielectrics. A band edge is the bulk's in the same functional, lined up by the potential in its layer. Every functional's start, top and end were solved with a search for lower electronic states. This is one step at one site of one model, and another mechanism can be lower. The energies have no vibrations, tunnelling or temperature.", "known_errors": "Against 10 measured activation energies of H₂'s reaction with dangling bonds and of the H's loss, with zero-point terms, HSE06 was 0.35 eV off on average (16% of their size). That missed our marks, but beat predicting no change between like cases. The others' mean misses were: HISS 0.36 eV (17%), r²SCAN 0.39 eV (18%). At the Si and Ge of a channel, its barriers counted from H₂ in the gas were on average 0.33 eV too low (21%), and its energies to free an H atom 0.48 eV too high (18%). Some of the measured barriers count from H₂ dissolved in the oxide, which could move that first error by 0.1 eV (6%) either way. Those are all in Si, SiGe, SiC or SiO₂, and no other material's, passivant's or step's energy was checked. In 162 cases drawn at random, a wider search from another seed found a top over 0.1 eV lower in r²SCAN for 11, by up to 1.05 eV (65% of its barrier). In 124 cases, VASP's r²SCAN barrier on the same structures differed by 0.01 eV on average (0.9%). A site alone was relaxed once from the clean stack's structure, with no search for lower forms. ", "conventions": "The reaction energy is the end's less the start's. Each is this route's own local minimum, with the reactants or the products side by side, and their lowest form can lie well under it. Atoms keep their numbers in the clean stack, but for added ones and the site's own H, which follow those, and z runs across the layers. Each near atom is given in one periodic image, so a bond may cross the cell's edge. An IAO charge is an atom's charge in our DFT code's intrinsic atomic orbitals. This thin cell's gap is wider than the bulk's, so it can hold a carrier on atoms that it would leave in a thick layer.", "bonds_in_HSE06": {"broken": ["Si2–H235", "Si5–H236", "Si13–H236", "Hf145–O210"], "formed": ["Si5–Si13", "H235–H236"]}, "barrier_eV": {"HSE06": 1.65, "HISS": 2.0, "r²SCAN": 1.49}, "reverse_barrier_eV": {"HSE06": 0.88, "HISS": 1.05, "r²SCAN": 0.76}, "reaction_energy_eV": {"HSE06": 0.77, "HISS": 0.95, "r²SCAN": 0.73}, "eV over the neutral dangling bond alone, H₂ in the gas and a hole at the valence edge of Si": {"start": {"HSE06": -1.01, "HISS": -1.34, "r²SCAN": -0.76}, "top": {"HSE06": 0.64, "HISS": 0.66, "r²SCAN": 0.73}, "end": {"HSE06": -0.24, "HISS": -0.39, "r²SCAN": -0.03}}, "agreement_of_the_functionals": {"spread_of_the_barrier": "0.51 eV, or 31% of HSE06's barrier", "all_give_the_reaction_energy_one_sign": true}, "paths": {"HSE06": {"distance_along_it_angstrom": [0.0, 1.03, 2.19, 3.59, 5.12, 6.17, 7.22], "uncorrected_energy_eV": [0.0, 0.3, 1.65, 0.84, 0.78, 0.78, 0.78], "lengths_angstrom": {"Si2–H235": [1.48, 1.49, 1.72, 2.66, 3.1, 3.52, 3.22], "Si5–Si13": [3.2, 3.02, 2.61, 2.46, 2.45, 2.45, 2.45], "Si5–H236": [1.75, 1.83, 2.35, 2.92, 3.34, 3.0, 3.4], "Si13–H236": [1.61, 1.6, 1.84, 2.76, 3.03, 3.02, 3.08], "Hf145–O210": [2.79, 3.02, 3.07, 3.07, 3.14, 3.13, 3.14], "H235–H236": [3.51, 2.59, 1.18, 0.75, 0.75, 0.74, 0.75]}}, "r²SCAN": {"distance_along_it_angstrom": [0.0, 1.04, 2.21, 3.62, 4.97, 5.97, 7.04], "uncorrected_energy_eV": [0.0, 0.31, 1.5, 0.84, 0.75, 0.74, 0.74], "lengths_angstrom": {"Si2–H235": [1.48, 1.49, 1.7, 2.72, 2.97, 3.5, 3.22], "Si5–Si13": [3.22, 3.02, 2.57, 2.46, 2.46, 2.46, 2.45], "Si5–H236": [1.74, 1.84, 2.42, 2.92, 3.18, 3.01, 3.4], "Si13–H236": [1.62, 1.6, 1.8, 2.73, 2.91, 3.04, 3.1], "Hf145–O210": [2.81, 3.02, 3.08, 3.08, 3.14, 3.14, 3.15], "H235–H236": [3.51, 2.58, 1.19, 0.75, 0.75, 0.74, 0.74]}}}, "hydrogen's_vibrations_in_r²SCAN": {"moving_atoms_with_all_others_held": ["H235", "H236"], "harmonic_modes_per_cm": {"start": [555, 646, 730, 810, 1562, 2237], "top": ["1275i", 532, 693, 841, 944, 1338], "end": [137, 246, 313, 428, 483, 4363]}, "zero_point_energy_to_add_eV": {"barrier": {"H": -0.136, "D": -0.096}, "reverse_barrier": {"H": -0.1, "D": -0.071}, "reaction_energy": {"H": -0.035, "D": -0.025}}}, "rates": {"about": "Estimates as (kT/h) exp(−barrier/kT), with any zero-point term above, and with no entropy or tunnelling. They are for atoms that already lie as at that end, so the supply of a reactant isn't in them. A barrier under 0.15 eV has none, nor has a path with no top between its ends, or an end that is held or that lies over a dip. The isotope ratio is from the harmonic partition functions of the modes above. An error of 0.1 eV is a factor of 18 at 125 °C, and of 6 at 400 °C.", "forward at 125 °C": {"log10_per_second": {"HSE06": -6.2, "HISS": -10.7, "r²SCAN": -4.2}, "spread_in_decades": 6.5, "rate_over_that_with_D_for_every_moving_H": 3.3}, "forward at 400 °C": {"log10_per_second": {"HSE06": 1.8, "HISS": -0.8, "r²SCAN": 3.0}, "spread_in_decades": 3.8, "rate_over_that_with_D_for_every_moving_H": 2.1}, "reverse at 125 °C": {"log10_per_second": {"HSE06": 3.0, "HISS": 0.9, "r²SCAN": 4.6}, "spread_in_decades": 3.7, "rate_over_that_with_D_for_every_moving_H": 4.5}, "reverse at 400 °C": {"log10_per_second": {"HSE06": 7.3, "HISS": 6.0, "r²SCAN": 8.2}, "spread_in_decades": 2.2, "rate_over_that_with_D_for_every_moving_H": 2.9}}, "electrons_in_HSE06": {"gap of Si, eV": 1.13, "start": {"iao_charges": {"H235": -0.11, "H236": -0.13, "Si2": 0.68, "Si5": 0.83, "Si13": 0.1}, "localised orbitals over the valence edge of Si": [{"eV": 1.13, "spin": "both", "filling": 0.0, "largest_shares": {"Si13": 0.12, "Si5": 0.08, "H236": 0.07, "Si29": 0.04}}]}, "top": {"iao_charges": {"H235": -0.1, "H236": 0.06, "Si2": 0.72, "Si5": 0.71, "Si13": -0.14}, "localised orbitals over the valence edge of Si": [{"eV": 0.58, "spin": "both", "filling": 0.0, "largest_shares": {"H236": 0.13, "Si2": 0.1, "Si5": 0.09, "Si22": 0.08}}]}, "end": {"iao_charges": {"H235": -0.01, "H236": 0.02, "Si2": 0.82, "Si5": 0.64, "Si13": -0.14}, "localised orbitals over the valence edge of Si": [{"eV": 0.84, "spin": "both", "filling": 0.0, "largest_shares": {"Si2": 0.35, "Si9": 0.05}}]}}, "ends_in_HSE06": {"start": [{"atom": "H235", "bonds_angstrom": {"Si2": 1.476}}, {"atom": "H236", "bonds_angstrom": {"Si13": 1.612, "Si5": 1.75}, "bond_angles_degrees": [144.2]}, {"atom": "Si2", "bonds_angstrom": {"H235": 1.476, "O117": 1.647, "Si9": 2.316, "Si10": 2.319}, "bond_angles_degrees": [106.2, 106.5, 108.1, 108.5, 111.6, 115.6]}, {"atom": "Si5", "bonds_angstrom": {"O123": 1.578, "H236": 1.75, "Si12": 2.356, "Si8": 2.396}, "bond_angles_degrees": [97.0, 106.0, 109.1, 113.6, 114.4, 114.9]}, {"atom": "Si13", "bonds_angstrom": {"H236": 1.612, "Si21": 2.339, "Si6": 2.341, "Si22": 2.343}, "bond_angles_degrees": [97.6, 106.9, 108.8, 111.8, 112.5, 118.1]}], "end": [{"atom": "H235", "bonds_angstrom": {"H236": 0.747}}, {"atom": "H236", "bonds_angstrom": {"H235": 0.747}}, {"atom": "Si2", "bonds_angstrom": {"O117": 1.605, "Si9": 2.271, "Si10": 2.291}, "bond_angles_degrees": [111.8, 113.0, 129.5]}, {"atom": "Si5", "bonds_angstrom": {"O123": 1.616, "Si12": 2.377, "Si8": 2.409, "Si13": 2.448}, "bond_angles_degrees": [100.1, 101.8, 107.4, 108.1, 109.3, 128.7]}, {"atom": "Si13", "bonds_angstrom": {"Si6": 2.35, "Si22": 2.369, "Si21": 2.378, "Si5": 2.448}, "bond_angles_degrees": [99.4, 101.6, 103.5, 108.9, 113.4, 126.0]}]}, "near_atoms_in_HSE06_angstrom": {"start": {"H236": [1.14, -0.78, 0.05], "H235": [-1.76, 0.77, -1.14], "Si13": [1.89, 0.06, 1.21], "Si5": [0.74, -2.4, -0.49], "Si2": [-2.47, 1.47, -0.05], "Si21": [0.39, 1.36, 2.45], "O123": [0.24, -2.33, -1.98], "Si12": [-0.97, -2.81, 1.09], "Si10": [-0.92, 2.75, 1.11], "O210": [-1.96, -0.82, -2.84], "Si6": [3.43, 1.17, -0.17], "O124": [2.67, 1.73, -1.49], "Si9": [-3.72, 0.0, 1.24], "Si228": [-1.22, 0.18, -3.89], "Si22": [3.12, -1.42, 2.55], "O148": [-1.09, 1.79, -3.6], "O117": [-3.54, 2.53, -0.72], "O180": [0.0, -0.7, -4.4], "O125": [0.48, 3.9, -1.9], "O118": [4.49, 0.02, -0.63], "Si8": [2.72, -3.71, -0.19], "Hf145": [-0.22, -2.68, -3.97], "Si23": [0.37, -4.17, 2.48], "O130": [1.75, 2.3, -3.9], "Si4": [-2.22, -4.4, -0.1], "H126": [3.16, -4.1, -1.55], "O116": [-1.13, 5.41, -0.69], "Si3": [-4.48, 3.83, -0.35], "Si15": [1.7, 5.43, 0.99], "Si17": [-5.06, 1.44, 2.49]}, "top, those over 0.1 Å from the start": {"H236": [0.0, 0.0, 0.0], "H235": [-1.03, 0.46, -0.36], "Si13": [1.59, -0.09, 0.91], "Si5": [0.76, -2.19, -0.4], "Si2": [-2.35, 1.41, 0.17], "O123": [0.28, -2.21, -1.92], "Si10": [-0.87, 2.83, 1.19], "O210": [-2.07, -0.63, -2.66], "Si6": [3.31, 1.1, -0.21], "Si228": [-1.27, 0.23, -3.77], "Si22": [2.98, -1.41, 2.45], "O117": [-3.38, 2.38, -0.7], "O180": [-0.07, -0.67, -4.28], "Hf145": [-0.13, -2.66, -3.89], "H126": [3.09, -4.03, -1.58], "Si3": [-4.38, 3.67, -0.38]}, "end, those over 0.1 Å from the start": {"H236": [0.25, 1.08, -1.42], "H235": [-0.15, 0.45, -1.32], "Si13": [1.7, -0.23, 0.96], "Si5": [0.84, -2.1, -0.36], "Si2": [-2.68, 1.57, 0.31], "Si21": [0.42, 1.21, 2.35], "O123": [0.33, -2.11, -1.9], "O210": [-2.1, -0.54, -2.61], "Si6": [3.3, 1.06, -0.19], "Si9": [-3.8, -0.17, 1.25], "Si228": [-1.29, 0.29, -3.75], "O148": [-1.14, 1.92, -3.57], "O117": [-3.62, 2.49, -0.61], "O180": [-0.11, -0.62, -4.26], "Hf145": [-0.08, -2.6, -3.84], "Si3": [-4.59, 3.83, -0.34]}}, "other_routes_in_r²SCAN": ["Its top lies 0.00 eV over the given one's.", "Its top lies 0.00 eV over the given one's."], "run_times": ["r²SCAN relaxation in our DFT code (234 atoms): 97 s on 16 vCPUs (AMD EPYC).", "r²SCAN single point with a search for lower states in our DFT code, 5 runs (233 to 235 atoms): 191 to 629 s each on 16 vCPUs (AMD EPYC, Intel Xeon, Intel Xeon 6975P-C).", "sketches of the reaction's routes from a model of springs: 4 s on 2 vCPUs (AMD EPYC).", "searches for saddles and their ends with a learned potential, and not DFT (235 atoms): 39 s on one shared H100.", "r²SCAN single point in our DFT code, 4 runs (235 atoms): 105 to 121 s each on 16 vCPUs (AMD EPYC 9755, Intel Xeon).", "r²SCAN relaxation of a reaction's end in our DFT code, 9 runs (233 to 235 atoms): 114 to 303 s each on 16 vCPUs (AMD EPYC, AMD EPYC 9755, AMD EPYC 9R45, Intel Xeon, Intel Xeon 6975P-C).", "r²SCAN elastic band in our DFT code, 3 runs (235 atoms): 1,729 to 2,268 s each on 16 vCPUs (AMD EPYC, AMD EPYC 9755, Intel Xeon Platinum 8488C).", "HSE06 relaxation in our DFT code (234 atoms): 419 s on 16 vCPUs (AMD EPYC).", "HSE06 single point with a search for lower states in our DFT code, 2 runs (233 to 234 atoms): 42 to 46 s each on one H200.", "HSE06 relaxation of a reaction's end in our DFT code, 2 runs (235 atoms): 506 to 574 s each on 16 vCPUs (Intel Xeon).", "HSE06 elastic band in our DFT code (235 atoms): 5,133 s on 32 vCPUs (Intel Xeon).", "HSE06 single point with a search for lower states in our DFT code, 3 runs (235 atoms): 48 to 49 s each on one H100.", "HSE06 relaxation of a reaction's end in our DFT code (233 atoms): 31 s on one H200.", "HISS single point with a search for lower states in our DFT code, 5 runs (233 to 235 atoms): 62 to 94 s each on one H100.", "r²SCAN displacements of hydrogen in our DFT code, 3 runs (235 atoms): 397 to 735 s each on 16 vCPUs (AMD EPYC, Intel Xeon)."]}